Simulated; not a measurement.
{"formula": "BaMnNiAs2", "space_group": "I-4m2", "property": "relaxed structure and formation energy", "method": {"name": "r²SCAN", "program": "dft", "known_error": "On magnetic metals in our tests, it missed measured formation enthalpies by 0.08 eV per atom and volumes by 2% on average. Its competing phases and elements may have used any of our builds. Put on one zero, their energies agreed within 0.13 meV per atom in nine of ten, but about one magnetic run in fifty ended in another state."}, "notes": ["A learned potential took the relaxation's first steps, and DFT finished it. No distortion of lower symmetry was looked for, except any that an order of spins or orbitals brings, so the crystal may be unstable against one.", "The hull is built from a list of measured and predicted phases of these elements, in the same method. Most of those were relaxed by a learned potential and then loosely by DFT, which in a few left the potential's cell as it was.", "In our tests the cohesive energies of 22 transition metals missed by 0.4 eV per atom on average, and a compound carries its elements' errors in proportion.", "The states at the Fermi level are averaged over about 0.1 eV.", "Our list of phases has no other structure of this formula, so none was compared.", "r²SCAN can give a metal moments that are too large, or that the real one lacks, and can choose the wrong order."], "values": {"formation_energy_eV_per_atom": -0.818, "energy_above_hull_meV_per_atom": 52, "cohesive_energy_eV_per_atom": 3.95, "band_gap_eV": 0.0, "states_at_fermi_level_per_eV_per_atom": 0.42, "unenhanced_sommerfeld_coefficient_mJ_per_K2_per_mol_of_atoms": 0.99, "density_g_per_cm3": 6.21, "volume_Å3_per_atom": 21.42, "magnetic_order": "ferrimagnetic", "kind_of_order_is_decided_in_this_method": true, "net_moment_μB_per_formula_unit": 3.0, "dimensions_of_bonding": 3, "is_polar": false, "nearest_neighbours_Å": {"Mn–As": 2.43, "Ni–As": 2.43, "Ba–As": 3.45}, "neighbours": {"Ba": "8 As at 3.45 Å [BaAs₈ cube]", "Mn": "4 As at 2.43 Å and 4 Ni at 2.88 Å [MnAs₄ tetrahedron, angles 107 to 114°]", "Ni": "4 As at 2.43 Å and 4 Mn at 2.88 Å [NiAs₄ tetrahedron, angles 107 to 114°]", "As": "2 Mn at 2.43 Å, 2 Ni at 2.43 Å and 4 Ba at 3.45 Å"}, "shortest_distances_of_other_pairs_Å": {"Ba–Mn": 3.81, "Ba–Ni": 3.81}, "lowest_mixture_of_other_formulas": [{"formula": "BaMn2As2", "space_group": "I4/mmm", "share_of_atoms": 0.5, "formation_energy_eV_per_atom": -0.992, "structure_is_from": "the Materials Project"}, {"formula": "BaNi2As2", "space_group": "I4/mmm", "share_of_atoms": 0.5, "formation_energy_eV_per_atom": -0.748, "structure_is_from": "the Materials Project"}], "energy_above_that_mixture_meV_per_atom": 52}, "structure": {"cell": {"a": 4.074, "c": 12.901}, "sites": [["Ba", "2a", 0, 0, 0], ["Mn", "2c", 0, 0.5, 0.25], ["Ni", "2d", 0, 0.5, 0.75], ["As", "4e", 0, 0, 0.353]], "relaxed_in": "r²SCAN", "before_relaxation": {"source": "a calculated one from the Open Quantum Materials Database", "space_group": "I-4m2", "cell": {"a": 4.122, "c": 12.314}, "sites": [["Ba", "2a", 0, 0, 0], ["Mn", "2c", 0, 0.5, 0.25], ["Ni", "2d", 0, 0.5, 0.75], ["As", "4e", 0, 0, 0.3525]]}}, "notes_on_the_results": {"notes": ["Through its 8 As, Ba shares faces with 4 Ba, edges with 4 Ba, 4 Mn and 4 Ni, and corners with 8 Mn and 8 Ni. Through its 4 As, Mn shares edges with 4 Ba and 4 Ni, and corners with 8 Ba and 4 Mn (Mn–As–Mn 114°). Through its 4 As, Ni shares edges with 4 Ba and 4 Mn, and corners with 8 Ba and 4 Ni (Ni–As–Ni 114°).", "The formation energy is relative to bcc Ba, antiferromagnetic δ-Mn (lower in r²SCAN than its usual form), ferromagnetic fcc Ni and black As (not its usual form).", "The relaxed crystal is itself among the listed phases, one from OQMD."]}, "run_times": {"relaxation_and_ground_state": ["The learned potential PET-OMat, first guess at the structure, which DFT may not use (5 atoms): 9 s on 4 vCPUs (AMD EPYC).", "r²SCAN single point, 2 runs (5 atoms, spin-polarised): 28 s (100 k-points) and 39 s (288 k-points, light settings) on 4 vCPUs (AMD EPYC).", "r²SCAN relaxation (5 atoms, 400 k-points, spin-polarised, 5 steps): 31 s on 4 vCPUs (AMD EPYC).", "r²SCAN relaxation, 2 runs (spin-polarised, 5 steps): 18 s (10 atoms, 243 k-points) and 33 s (20 atoms, 98 k-points) on 16 vCPUs.", "r²SCAN single point, 5 runs (spin-polarised): from 15 s (5 atoms, 288 k-points, light settings) to 41 s (20 atoms, 72 k-points, light settings) on 4 vCPUs (AMD EPYC), summing to 2.3 min.", "r²SCAN single point, 3 runs (spin-polarised): from 7 s (10 atoms, 144 k-points, light settings) to 50 s (20 atoms, 200 k-points) on 16 vCPUs (AMD EPYC), summing to 69 s.", "r²SCAN single point with band energies (5 atoms, 800 k-points, bands at 184 k-points, spin-polarised): 16 s on 16 vCPUs (AMD EPYC).", "r²SCAN single point with band energies (5 atoms, 800 k-points, bands at 14 k-points, spin-polarised): 35 s on 4 vCPUs (AMD EPYC).", "Together these used 55 vCPU-minutes."]}}